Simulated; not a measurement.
{"formula": "C11H13N5O5", "space_group": "P1", "property": "refractive index and optical absorption", "method": {"name": "r²SCAN+rVV10 by independent particles, moved to HSE06's gap, without excitons, local fields, phonons or spin–orbit coupling", "program": "dft", "known_error": "In our tests on three crystals of molecules or rare-gas atoms the refractive index was 6 to 9% too high, partly because their relaxed cells are denser than the measured ones."}, "notes": ["Local fields, which are strong in a molecule or a molecular ion, would lower the index most along its bonds, and can halve the birefringence, though they hardly changed a carbonate's.", "The onsets rest on HSE06's gap, which is too narrow in such crystals, and leave out excitons, which lower a real edge and so take back much of that error, or reverse it. In our two tests, that gap lay 0.3 and 0.4 eV above the measured edge of absorption.", "Coordinates of k are in the reciprocal axes of the conventional cell.", "The remaining notes are on the crystal's structure and ground state.", "In a crystal of molecules, the gap in r²SCAN+rVV10 was typically 35 to 45% narrower than by G₀W₀ in our tests."], "structure": {"cell": {"a": 4.837, "b": 8.766, "c": 13.885, "alpha": 106.2, "beta": 94.4, "gamma": 92.03}, "sites": [["C", "1a", 0, 0, 0], ["C", "1a", 0.0033, 0.4859, 0.2508], ["C", "1a", 0.0137, 0.5631, 0.3631], ["C", "1a", 0.0118, 0.0757, 0.9194], ["C", "1a", 0.0239, 0.221, 0.772], ["C", "1a", 0.1691, 0.7241, 0.3724], ["C", "1a", 0.1936, 0.0319, 0.8425], ["C", "1a", 0.268, 0.5496, 0.1166], ["C", "1a", 0.2797, 0.5413, 0.224], ["C", "1a", 0.4688, 0.0954, 0.5134], ["C", "1a", 0.6139, 0.0725, 0.3394], ["C", "1a", 0.6367, 0.0315, 0.4312], ["C", "1a", 0.6377, 0.1823, 0.0623], ["C", "1a", 0.6547, 0.4, 0.8368], ["C", "1a", 0.6993, 0.917, 0.5984], ["C", "1a", 0.69, 0.5274, 0.7101], ["C", "1a", 0.7887, 0.5688, 0.8854], ["C", "1a", 0.8037, 0.4744, 0.6072], ["C", "1a", 0.8198, 0.9155, 0.4423], ["C", "1a", 0.8393, 0.2016, 0.9209], ["C", "1a", 0.9075, 0.6056, 0.7961], ["C", "1a", 0.9396, 0.8955, 0.2783], ["H", "1a", 0.0209, 0.2794, 0.7128], ["H", "1a", 0.0697, 0.841, 0.2195], ["H", "1a", 0.1086, 0.5541, 0.7833], ["H", "1a", 0.145, 0.6479, 0.1077], ["H", "1a", 0.163, 0.4381, 0.0692], ["H", "1a", 0.1436, 0.512, 0.4855], ["H", "1a", 0.2856, 0.7697, 0.4459], ["H", "1a", 0.3845, 0.8552, 0.8863], ["H", "1a", 0.3337, 0.2435, 0.3744], ["H", "1a", 0.4435, 0.4658, 0.2373], ["H", "1a", 0.4448, 0.1969, 0.2509], ["H", "1a", 0.3997, 0.0694, 0.6541], ["H", "1a", 0.4917, 0.8963, 0.7763], ["H", "1a", 0.4763, 0.3771, 0.875], ["H", "1a", 0.5176, 0.6038, 0.7076], ["H", "1a", 0.5331, 0.6606, 0.9833], ["H", "1a", 0.5915, 0.4625, 0.0507], ["H", "1a", 0.6376, 0.4628, 0.5468], ["H", "1a", 0.7857, 0.016, 0.1267], ["H", "1a", 0.8086, 0.5787, 0.3914], ["H", "1a", 0.8348, 0.5306, 0.2114], ["H", "1a", 0.8939, 0.359, 0.596], ["H", "1a", 0.9373, 0.7329, 0.8075], ["H", "1a", 0.9467, 0.5725, 0.9469], ["H", "1a", 0.9508, 0.6873, 0.61], ["H", "1a", 0.9752, 0.3567, 0.2322], ["O", "1a", 0.0243, 0.5822, 0.6001], ["O", "1a", 0.1439, 0.8919, 0.0104], ["O", "1a", 0.1797, 0.4754, 0.4138], ["O", "1a", 0.2905, 0.1926, 0.5141], ["O", "1a", 0.3451, 0.6988, 0.2953], ["O", "1a", 0.4661, 0.2228, 0.1248], ["O", "1a", 0.534, 0.5706, 0.0831], ["O", "1a", 0.579, 0.674, 0.9185], ["O", "1a", 0.5776, 0.388, 0.736], ["O", "1a", 0.7143, 0.8639, 0.6729], ["N", "1a", 0.1948, 0.1096, 0.7694], ["N", "1a", 0.3706, 0.9194, 0.8356], ["N", "1a", 0.4465, 0.1783, 0.3205], ["N", "1a", 0.5189, 0.0337, 0.5942], ["N", "1a", 0.6661, 0.2587, 0.99], ["N", "1a", 0.77, 0.9998, 0.2632], ["N", "1a", 0.8052, 0.0598, 0.0659], ["N", "1a", 0.8567, 0.8602, 0.5213], ["N", "1a", 0.8474, 0.2723, 0.8432], ["N", "1a", 0.9741, 0.8492, 0.3626]], "relaxed_in": "r²SCAN+rVV10", "starting_structure": "a measured one from the Crystallography Open Database"}, "values": {"refractive_index_at_long_wavelengths": 1.77, "electronic_permittivity": 3.14, "refractive_index_at_589_nm": 1.81, "refractive_index_at_589_nm_by_polarisation": {"at 50° from a": 1.54, "at 15° from c": 1.9, "at 42° from b": 1.96}, "birefringence_at_long_wavelengths": 0.373, "birefringence_at_589_nm": 0.419, "abbe_number": 24, "onset_of_direct_absorption_at_1_per_μm_eV": 4.06, "onset_above_band_gap_eV": 0.0, "onset_of_direct_absorption_at_10_per_μm_eV": 4.47, "direct_absorption_at_589_nm_per_μm": 0, "efficiency_of_an_ideal_solar_cell_0.5_μm_thick_by_direct_absorption_percent": 0.0}, "ground_state": {"method": "r²SCAN+rVV10", "program": "dft", "energy_above_hull_meV_per_atom": 180, "magnetic_order": "none"}, "notes_on_the_results": {"notes": ["Every transition is moved up by 0.84 eV, which makes the least direct gap 4.06 eV, as in HSE06. That is also its band gap, to within 0.02 eV.", "The transition across r²SCAN+rVV10's least direct gap, at the zone-boundary point k = (0.5, −0.5, 0.5), is weak: its Kane energy 2|p|²/m is 0.18 eV, as a mean over polarisations. The first transition at that point whose mean Kane energy is 1 eV or more lies 0.60 eV higher.", "Some polarisation reaches 1 per μm at 4.06 eV, and at 4.53 eV all of them do, a spread of 0.48 eV. The first polarisation lies at 38° from c and the last at 47° from b, 68° apart.", "Up to 11 eV, the mean ε₂, smoothed by 0.1 eV, has peaks of 3.6 at 5.0 eV, 1.4 at 6.2 eV and 2.2 at 7.2 eV."]}, "run_times": {"this_property": ["HSE06 single point with band energies (68 atoms, 12 k-points, bands at 5 k-points): 94 s on 32 vCPUs (Intel Xeon).", "r²SCAN+rVV10 single point with independent-particle optics (68 atoms, 36 k-points, 18-point k-mesh for the optics, 260 bands, k·p interpolation between the k-points): 89 s on 16 vCPUs (Intel Xeon).", "r²SCAN+rVV10 single point with independent-particle optics (68 atoms, 36 k-points, 1 k-point for the optics, 91 empty bands): 92 s on 16 vCPUs (Intel Xeon).", "Together these used 98 vCPU-minutes."]}}